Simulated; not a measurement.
{"formula": "Li2HfF6", "space_group": "P-31m", "property": "point defect", "of": {"defect": "Hf on Li's site"}, "method": {"name": "r²SCAN supercell at one k-point, searched from several starting structures in PBEsol, corrected for its size, and set against HSE06's band edges", "program": "VASP 6.6.1, with our DFT code for the band edges and the permittivity, and pydefect 0.10.1 for the correction"}, "notes": ["Charges from +3 to −3 were calculated, in a supercell of 72 atoms whose images lie 9.9 Å apart. There, at one mean-value k-point, away from Γ, VASP relaxed 26 defect structures with PBEsol, and then, with r²SCAN, the best at each charge that the defect held. A relaxation stops, often at its first step in the second functional, once it is predicted to gain under 4 meV more in the first or 8 meV in the second, and that gain is counted. One that runs out of steps may have up to 50 meV left. The size correction (after Kumagai and Oba) uses a static permittivity of 7.9 to 9.8 by axis.", "The band edges are HSE06's, by our DFT code, 9.9 eV apart. Aligned by the mean electrostatic potential, HSE06's valence-band top lies 1.06 eV below r²SCAN's, and its conduction-band bottom 0.59 eV above r²SCAN's, whose gap is 8.25 eV with the supercell's settings. These values leave out spin–orbit coupling, which narrows the ground state's gap by 0.08 eV. Unless it is said below, a deep level stays put while those edges move, so its depth changes by that edge's shift.", "Each charge's spin was chosen at a k-point that splits degenerate levels, and in PBEsol unless another came close there, so a higher one may be the true one. Only the nearest neighbours are listed, so longer bonds may be left out.", "The remaining notes are on the crystal's structure and ground state.", "The gap of a halide in r²SCAN is typically 25 to 35% too narrow, by our tests."], "caution": "Some of these results are doubtful; see the notes after them.", "values": {"stable_charges": null, "transition_levels": null}, "structure": {"cell": {"a": 4.942, "c": 4.62}, "sites": [["Li", "2c", "1/3", "2/3", 0], ["Hf", "1b", 0, 0, 0.5], ["F", "6k", 0.3293, 0, 0.2442]], "relaxed_in": "r²SCAN", "starting_structure": "a measured one from the Crystallography Open Database"}, "ground_state": {"method": "r²SCAN", "program": "our DFT code", "energy_above_hull_meV_per_atom": 0, "magnetic_order": "none"}, "notes_on_the_results": {"notes": ["The defect's levels aren't settled, since at a charge of −3 a run didn't finish or didn't settle.", "The study goes on without counting those runs of the defect, so none of the numbers below is settled. As the Fermi level rises through the gap, the defect's charge goes from +3 to +2, then +1, then 0, then −1, then −2, then −3. (+3/+2) lies 7.02 eV above the valence-band top and 2.88 eV below the conduction-band bottom. (+2/+1) lies 7.39 eV above the valence-band top and 2.51 eV below the conduction-band bottom. (+1/0) lies 7.77 eV above the valence-band top and 2.13 eV below the conduction-band bottom. (0/−1) lies 8.53 eV above the valence-band top and 1.38 eV below the conduction-band bottom. (−1/−2) lies 9.13 eV above the valence-band top and 0.78 eV below the conduction-band bottom. (−2/−3) lies 9.49 eV above the valence-band top and 0.41 eV below the conduction-band bottom.", "At a charge of +3, it has 6 F at 2.00 Å, where Li had 6 F at 2.00 Å. At a charge of +2, with one unpaired electron and 69% of the atoms' spin on one Hf, it has 6 F at 2.03 to 2.12 Å, where Li had 6 F at 2.00 Å. At a charge of +1, it has 6 F at 2.04 to 2.25 Å, where Li had 6 F at 2.00 Å, and lies 0.4 Å off the site. At a charge of 0, with one unpaired electron and 58% of the atoms' spin on one Hf, it has 6 F at 2.08 to 2.22 Å, where Li had 6 F at 2.00 Å, and lies 0.4 Å off the site. At a charge of −1, with two unpaired electrons and 53% of the atoms' spin on one Hf, it has 6 F at 2.13 to 2.30 Å, where Li had 6 F at 2.00 Å, and lies 0.5 Å off the site, and 2 F atoms have moved 0.7 Å off their sites.", "Formation energy, not settled: −3.30 eV with the Fermi level in mid-gap (−18.16 eV at the valence-band top and 1.47 eV at the conduction-band bottom), under the conditions of growth that favour the defect most, with chemical potentials, counted from the elements at 0 K, of 0.00 eV for Hf and −1.42 eV for Li, in equilibrium with elemental Hf and solid HfF₄ (structure by analogy). Under the conditions that favour it least, it costs 12.42 eV more. Where the energy is below zero, the defect would form until it had moved the Fermi level.", "At a charge of +2 the defect can capture a hole from the valence-band top, which frees 7.02 eV. Its luminescence isn't settled, since its levels aren't, so these numbers are only for information. The atoms then move, by 5.5 amu^½ Å in mass-weighted distance, and give 2.50 eV to phonons, so the emission peaks at 4.52 eV. Of that relaxation, 0.78 eV is the correction for the cell's size, mostly for the ions' polarisation beyond it. The motion and its forces are only those within the cell. By the forces that set off that motion, the phonons' mean energy is 49 meV, and so the Huang–Rhys factor is 51. That makes the band 0.82 eV wide at half its height in the cold, and 0.96 eV at 300 K. The two states' parabolas cross 2.0 eV up, which is the classical barrier to capture without light. Any error in HSE06's gap passes into these energies.", "At a charge of −3 at least one starting structure didn't settle, or rearranged the whole cell, and is left out. Where Hf has a partly filled d or f shell, its levels are less sure, since r²SCAN misplaces such a shell. The spin isn't settled, since with no unpaired electrons the charge of −1 lies only about 0.04 eV higher than with two.", "The remaining notes are on the crystal's structure and ground state.", "Learned potentials relaxed some other structures of this formula and put them higher, and DFT didn't calculate them, so one may still be lower."], "on_the_method": {"known_error": "This sort of defect wasn't checked systematically, but donors' levels deeper than 0.1 eV were 0.4 eV from measured ones on average, and anion vacancies' 0.6 eV; formation energies were 0.5 eV off for Schottky and Frenkel pairs, nearly all in halides, and a like calculation of neutral oxygen vacancies was 0.8 eV off."}}, "run_times": {"this_property": ["Our DFT code, r²SCAN single point (9 atoms, 5×5×5 k-mesh): 7 s on 4 vCPUs (Intel Xeon).", "Our DFT code, HSE06 single point with band energies (9 atoms, 4×4×4 k-mesh, bands at 2 k-points): 8 s on 16 vCPUs (AMD EPYC).", "Our DFT code, r²SCAN single point with band energies (9 atoms, 252 k-points, bands at 4 k-points): 10 s on 4 vCPUs (Intel Xeon).", "Our DFT code, r²SCAN DFPT Γ-point phonons, permittivity and Born charges with their ground state (9 atoms, 5×5×5 k-mesh, further k-points of its own for the field's response): 13 s on 16 vCPUs (Intel Xeon).", "pydefect, finite-size charge corrections, 31 runs: 2 to 3 s each on 4 vCPUs, summing to 73 s.", "Its runs, timed or not, include those on the perfect crystal, and any on an element, but not those behind its hull of competing phases."]}}